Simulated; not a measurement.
{"formula": "CoAgAl2", "space_group": "P4/mmm", "property": "orbital make-up of the electronic states", "method": {"name": "r²SCAN, with Löwdin's projections of the states", "program": "our DFT code", "known_error": "In our tests on 61 crystals, our DFT code and VASP agreed within 0.05 eV on a centre and 1 point on a share nine times in ten, but another choice of orbitals often changes a share by 10 to 60% of itself, and typically moves a centre by 0.1 eV, or by 0.3 for an early metal's d and 0.7 for a metal's p."}, "notes": ["Our DFT code projects the states on free atoms' orbitals, made orthogonal by Löwdin's method, and our own script averages over energy, so counts and shares are approximate.", "A shell's centre is the mean energy of the middle 80% of its filled states, over all its element's atoms, and its marks are the means around their 10% and 90% points. Its count includes its share of the bonds, so a formally empty shell has one too.", "Energies are from the Fermi level, and states are counted down to −12 eV, or −17 for Al 3p. A shell may have gaps between its marks, so its centre is a mean and needn't be a level. Weight in a distant band can pull a mark far out, and the centre too.", "Densities of states are of both spins, and are converged to about 5%, except beside narrow peaks and in dips. Those at the Fermi level are averaged over about 0.1 eV, so beside a steep edge they take in its tail.", "The rest of the states lies in shells that aren't named, such as most elements' outer s, or in no orbital, as between the atoms. Most metals' empty p shells aren't projected on, so their neighbours' counts and shares take in part of that weight.", "The remaining notes are on the crystal's structure and ground state.", "r²SCAN puts the magnetic metals Cr, Fe and Co too low in energy beside many of their compounds, so one that has been made can seem unstable, most of all where that element is among its competing phases.", "r²SCAN can give a metal moments that are too large, or that the real one lacks, and can choose the wrong order."], "caution": "The crystal's structure or ground state is in some doubt; see the notes after the results.", "structure": {"cell": {"a": 2.887, "c": 6.616}, "sites": [["Co", "1a", 0, 0, 0], ["Ag", "1b", 0, 0, 0.5], ["Al", "2h", 0.5, 0.5, 0.2068]], "relaxed_in": "r²SCAN", "starting_structure": "a calculated one from the Alexandria database"}, "values": {"filled_shells": {"Co 3d": {"electrons_per_atom": 8.1, "centre_eV": -2.11, "lower_mark_eV": -4.0, "upper_mark_eV": -0.9}, "Ag 4d": {"electrons_per_atom": 9.7, "centre_eV": -6.0, "lower_mark_eV": -7.3, "upper_mark_eV": -4.5}, "Al 3p": {"electrons_per_atom": 2.4, "centre_eV": -4.38, "lower_mark_eV": -8.3, "upper_mark_eV": -1.2}}, "states_at_the_fermi_level_per_eV_per_atom": 0.22, "mean_states_per_eV_per_atom_in_ranges_from_the_fermi_level": {"−1.5 to 0 eV": 0.57, "−0.3 to 0 eV": 0.25, "0 to 0.3 eV": 0.21, "0 to 1.5 eV": 0.28}, "shares_at_the_fermi_level_percent": {"Al 3p": 39, "Co 3d": 37, "Ag 4d": 4, "the rest": 20}, "states_at_the_fermi_level_per_eV_per_atom_of_its_element": {"Co 3d": 0.32, "Ag 4d": 0.038, "Al 3p": 0.17}}, "ground_state": {"method": "r²SCAN", "program": "our DFT code", "energy_above_hull_meV_per_atom": 43, "magnetic_order": "antiferromagnetic", "kind_of_order_is_decided_in_this_method": false}, "notes_on_the_results": {"notes": ["Within 1.5 eV of the Fermi level the density of states, per eV and atom and averaged over about 0.1 eV, is highest (0.93) at −1.00 eV. Within 1.5 eV of the Fermi level it is lowest (0.20) at +0.50 eV.", "The remaining notes are on the crystal's structure and ground state.", "The magnetic order is undecided, since the lowest states are too close to rank with confidence."]}, "run_times": {"this_property": ["Our DFT code, r²SCAN single point with density of states (8 atoms, 432 k-points, 2,645-point k-mesh for the density of states, spin-polarised): 15 s on 16 vCPUs (AMD EPYC)."]}}